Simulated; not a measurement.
{"step": "Cu(dmap)2* → Cu(CH3N(CH3)CH2C(CH3)O)(dmap)* + H*", "covered_by": "CH3*, 7 in the cell, or 3.8 a nm²", "abbreviations": {"dmap": "1-dimethylamino-2-propoxide, C5H12NO"}, "face": "θ-CuAl₂(001)", "about": "Part of a network of reactions for the thermal atomic layer deposition of CuAl2 on itself. The slab was cut from the crystal at rev-vdW-DF2's lattice (a = 6.044, c = 4.870 Å), and is 7.1 Å thick, with its lowest 55% of atoms held and Al outermost. In rev-vdW-DF2 it had the lowest surface energy of 29 endings of 9 low-index faces that aren't polar, each in its smallest cell, at chemical potentials midway between those of the film's equilibria with its two neighbouring solids. In rev-vdW-DF2's tests of this slab with Cl, CO and an adatom, a finer k-mesh than the energies' moved an energy of adsorption by up to 0.07 eV (5.8%), a wider cell (where the site was the same) by 0.02 eV (1.8%), and more held layers by 0.10 eV (8.0%), where the percentages are of those energies' mean size. The film is taken to be this form of the crystal, though it may grow in another, or be amorphous.", "method": "Plane-wave PAW DFT in our DFT code. rev-vdW-DF2 made the structures and vibrations, from starts that learned potentials proposed, and r²SCAN+rVV10, optB88-vdW and RPBE are single points on those structures. optB88-vdW is close kin to rev-vdW-DF2, so their agreement shows little. RPBE has no dispersion, so it binds large fragments too weakly, to the slab and to each other. A star marks what is adsorbed. Energies are electronic, with no zero-point energy unless they say so. PET-MAD ran with D3 dispersion. The slab is Al80Cu30, with its lowest 60 atoms held, in a cell of 1.83 nm² by 25 Å, with a dipole correction. Its k-mesh is 2×2 shifted for structures and 3×3 for energies, which are extrapolated from a Gaussian smearing of 0.2 eV. Each energy had a search for lower electronic states. rev-vdW-DF2's also tested for a magnet, and the other methods have spin only where it found one. In a bond or a structure the slab's atoms are marked (s) and the layer's (l), and z is from the slab's highest atom under the layer alone. Atoms count as bonded within 1.22 times the sum of their covalent radii plus 0.1 Å, and hollows of different stacking aren't told apart. Wavenumbers are with the slab held still, so by the reduced mass the stretch of a bond to one of its atoms is too low, by up to about half where that atom is much the lighter. The layer is held still too, so the stretch of a heavy atom's bond to one of its light atoms can be several times too low. The layer's copies are spectators, and whatever the equation names is added to them. Every structure has that same count, which stay whole on the slab but are arranged anew, and its energy is taken against the layer alone, as its own search arranged it, which needn't be the lowest way. What is added can squeeze the spectators into the rest of a small cell, which can cost more than on a wide face at this coverage. Only a metal atom that is added, bare or in a complex, may bond to spectators, and not if one of its ligands is their like. Any other bond to one counts as another species, and so as another step. Whether such a layer would form, or last at a process's temperature, isn't tested here. Each reactant and product is at its lowest found, in a cell of its own with the whole layer. But Cu(dmap)2* was sought by landing the free molecule, so a lower form may lie behind a barrier. A path may pass through such a form, and the values still count from the given one.", "the_layer_alone_in_rev-vdW-DF2": {"copies_by_their_bonds": {"C to 1 Al": 7}, "it_rebuilds_the_face": "It moves atoms of the slab by up to about 0.9 Å."}, "search": "The learned potential PET-MAD began 18 scans and 40 guesses with the bonds half made, tried tops in 80 further arrangements of the spectators, and refined the lowest. A further search put DFT's top on the clean face among the spectators. DFT tried only the lowest few paths, and a lower one may exist. Moves between sites, of the spectators too, are taken to be faster than the step.", "known_errors": ["Against 15 barriers of small molecules on Ru, Rh, Ir and NiAl, derived from measurements (three are those of functionals that match molecular beams, one of them RPBE), the mean absolute error was 0.41 eV (46% of the mean size) in rev-vdW-DF2, 0.50 (55%) in r²SCAN+rVV10, 0.35 (39%) in optB88-vdW and 0.16 (18%) in RPBE. On average rev-vdW-DF2 put the 7 from the gas 0.56 eV (77%) too low, the 5 splittings on the surface 0.29 eV (31%) too low and the 3 recombinations 0.28 eV (22%) too high. In rev-vdW-DF2, 29 differences between them of over 0.2 eV (0.87 on average) were 58% off, and 86% had the right sign. So rev-vdW-DF2 missed our pass mark (0.2 eV and 25%, with differences under 50% off and 85% right in sign). RPBE met it. Trends between faces are barely tested. No measured case had a halogen, a precursor or a large ligand, or was on Mo or a silicide.", "In all 26 whole reactions that were checked against tabulated enthalpies (of metal halides, carbonyls and RuO₄), all four methods put the way from the gaseous precursor to the film too far uphill, by a mean 1.6 to 1.9 eV a molecule (47% to 57% of the mean size). Their spread doesn't show this error, and how it's shared among the steps is unknown.", "That check is of clean faces. Among spectators only two values were checked, water's binding among O on Ru and CO's barrier to burning among O on Rh (with 0.44 of a layer, against the measured 0.5), and the mean absolute error was 0.18 eV (20% of the mean size) in rev-vdW-DF2, 0.33 (37%) in r²SCAN+rVV10, 0.18 (21%) in optB88-vdW and 0.27 (30%) in RPBE. These are too few for a pass.", "A lower arrangement may exist. A fragment that is no step's reactant has seldom had such a start.", "Of 161 random states and tops on covered faces, a search twice as long from another seed found one lower by over 0.1 eV for 29 (18%), by 1.12 eV at most, and only a higher one for 25. It found one for 1 of the 2 that had none.", "In 14 random cases with no spin in the narrower cells, VASP's r²SCAN+rVV10 gave the saddles' heights over their two ends within 0.008 eV of this program's on average (1.0% of their mean size), and 0.04 eV at worst."], "outcome": "The top is a saddle that was converged on DFT's forces, with a negative curvature along its mode. DFT relaxations from its two sides gave the structures before and after it. Those could stop at 0.05 eV/Å, so either may be a shelf and no true minimum.", "top_above_the_reactants_eV": {"covered": {"rev-vdW-DF2": 1.68, "r²SCAN+rVV10": 1.88, "optB88-vdW": 1.67, "RPBE": 1.62, "range": "0.26 eV, 15% of their mean size (0.21 eV without RPBE)"}, "clean": {"rev-vdW-DF2": 1.51, "r²SCAN+rVV10": 1.81, "optB88-vdW": 1.43, "RPBE": 1.34}}, "top_above_the_free_molecule_eV": {"covered": {"rev-vdW-DF2": -2.88, "r²SCAN+rVV10": -3.01, "optB88-vdW": -3.18, "RPBE": 0.13, "range": "3.31 eV, 144% of their mean size (0.30 eV without RPBE)", "signs": "differ, but only by RPBE's"}, "clean": {"rev-vdW-DF2": -3.34, "r²SCAN+rVV10": -3.24, "optB88-vdW": -3.59, "RPBE": -1.3}}, "rise_of_the_top_from_the_clean_face_eV": {"rev-vdW-DF2": 0.45, "r²SCAN+rVV10": 0.24, "optB88-vdW": 0.41, "RPBE": 1.43, "range": "1.19 eV, 188% of their mean size (0.21 eV without RPBE)", "signs": "agree"}, "entrance": "PET-MAD pressed the molecule through the layer onto the slab and lifted it off in several ways, and DFT relaxed only the highest point of the lowest one or two, with the height of its centre held and springs that keep its bonds from stretching far, which can raise it. A point whose layer then moved by over 0.8 Å is passed over, so the easiest way in may be lower. It lay 3.3 Å from the slab, and at -0.35 eV against the free molecule in rev-vdW-DF2. So no clear barrier over the gas was seen, but the potential may hide one further in. The layer moved by up to 0.3 Å in that relaxation, so a point further in may lie higher.", "rates": {"about": "By transition-state theory, at kT/h over the highest in free energy of the top and the two sides, with no tunnelling, diffusion or count of equivalent paths. Where two fragments meet, a constant is per site, and is to be multiplied by both coverages. The adsorbate's atoms vibrate harmonically on a rigid slab, with imaginary modes and those under 50 cm⁻¹ raised to that, which understates the entropy of what is loosely bound. They leave out the layer's own vibrations and the entropy of its arrangements. The products apart have no energy here, so no rise to them is counted.", "°C": [200, 300, 400], "forward": {"rev-vdW-DF2_zero_point_change_to_the_top_eV": -0.22, "rev-vdW-DF2_prefactor_over_the_top_at_300_°C_per_s": "4.4e+13", "log10_rate_constant_per_s": {"rev-vdW-DF2": [-1.9, 0.9, 2.9], "r²SCAN+rVV10": [-4.1, -0.9, 1.3], "optB88-vdW": [-1.8, 1.0, 2.9], "RPBE": [-1.3, 1.4, 3.3], "range": [2.8, 2.3, 2.0], "range_without_RPBE": [2.3, 1.9, 1.6]}}, "from_the_gas": {"about": "Of an ideal gas that is trapped at every collision, and then either leaves or takes this step, on 15 sites a nm². It assumes a free way to where the path begins, which may be a ready hole in the layer, so the real chance may be orders of magnitude lower.", "collisions_per_site_and_s_at_10_Pa": [4900.0, 4500.0, 4100.0], "log10_chance_per_collision_if_the_way_in_is_free": {"rev-vdW-DF2": [0.0, 0.0, 0.0], "r²SCAN+rVV10": [0.0, 0.0, 0.0], "optB88-vdW": [0.0, 0.0, 0.0], "RPBE": [-6.6, -6.5, -6.3], "range": [6.6, 6.5, 6.3], "range_without_RPBE": [0.0, 0.0, 0.0]}}}, "in_rev-vdW-DF2": {"apart": {"Cu(dmap)2*": "Cu to 3 Al; O to 1 Al; N to 1 Al; O to 2 Al"}, "along_the_path": {"before": {"eV_against_the_top_on_the_structures_mesh": -1.24, "parting_C6–H7_Å": 1.11, "bonded": "Cu to 3 Al; O to 1 Al (×2); N to 1 Al"}, "top": {"eV_against_the_top_on_the_structures_mesh": 0.0, "parting_C6–H7_Å": 1.95, "bonded": "Cu to 3 Al; H to 2 Al; O to 1 Al (×2); N to 1 Al"}, "after": {"eV_against_the_top_on_the_structures_mesh": -0.11, "parting_C6–H7_Å": 2.63, "bonded": "Cu to 3 Al; H to 2 Al; O to 1 Al (×2); N to 1 Al"}}, "at_the_top": {"bonds_to_the_slab_Å": {"Cu1–Al(s)": [2.35, 2.51, 2.61], "H7–Al(s)": [1.75, 1.98], "O8–Al(s)": [1.84], "N12–Al(s)": [2.19], "O27–Al(s)": [1.79]}, "own_bonds_Å": {"C2–C6": 1.49, "C6–O8": 1.32, "C6–C9": 1.5, "C9–N12": 1.51, "N12–C13": 1.48, "N12–C17": 1.48, "C21–C25": 1.53, "C25–O27": 1.41, "C25–C28": 1.53, "Cu1–N31": 2.04, "C28–N31": 1.49, "N31–C32": 1.48, "N31–C36": 1.48}, "bader_charge_e": -2.75, "bader_charges_e": {"Cu1": -0.54, "C2": 0.01, "C6": 0.63, "O8": -1.34, "C9": 0.26, "N12": -1.08, "C13": 0.27, "C17": 0.28, "C21": 0.01, "C25": 0.56, "O27": -1.34, "C28": 0.29, "N31": -0.94, "C32": 0.29, "C36": 0.3}, "work_function_eV": {"the_layer_alone": 4.44, "with_it": 3.15}, "wavenumbers_cm-1": "584i 53 63 84 88 90 97 105 110 124 126 134 144 153 166 184 186 203 206 232 258 259 261 272 287 291 314 323 331 350 411 414 443 456 474 490 508 510 558 581 777 806 823 846 861 890 902 944 945 972 984 988 1001 1006 1059 1066 1069 1083 1107 1113 1140 1157 1167 1197 1205 1213 1219 1236 1270 1291 1308 1310 1314 1343 1348 1357 1376 1390 1399 1404 1405 1416 1420 1423 1427 1427 1430 1432 1437 1440 1445 1450 1452 1460 2805 2842 2870 2875 2888 2893 2903 2906 2912 2931 2972 2995 2998 2999 3001 3003 3006 3007 3027 3039 3048 3059 3112", "to_the_nearest_spectators_Å": ["H19–H(l) 2.09", "H33–H(l) 2.27", "H16–C(l) 2.30"], "structure_Å": "Cu1 0.00 0.00 1.38; C2 3.93 -0.55 2.81; H3 3.32 0.12 3.45; H4 4.73 -0.97 3.43; H5 4.38 0.11 2.04; C6 3.07 -1.58 2.17; H7 4.08 -2.05 0.57; O8 2.06 -1.12 1.46; C9 2.96 -2.98 2.71; H10 3.12 -3.00 3.81; H11 1.95 -3.36 2.49; N12 3.94 -3.96 2.11; C13 3.76 -5.29 2.73; H14 3.95 -5.22 3.82; H15 4.48 -5.99 2.29; H16 2.75 -5.65 2.56; C17 5.33 -3.53 2.41; H18 5.55 -2.58 1.93; H19 6.00 -4.31 2.04; H20 5.46 -3.43 3.50; C21 -2.08 -3.77 3.28; H22 -2.92 -3.57 3.96; H23 -1.26 -4.23 3.86; H24 -2.40 -4.51 2.53; C25 -1.60 -2.50 2.59; H26 -2.48 -1.99 2.13; O27 -0.63 -2.77 1.60; C28 -0.98 -1.56 3.64; H29 0.02 -1.95 3.87; H30 -1.58 -1.59 4.57; N31 -0.84 -0.14 3.23; C32 -2.17 0.53 3.24; H33 -2.05 1.58 2.97; H34 -2.63 0.45 4.24; H35 -2.83 0.06 2.50; C36 0.04 0.55 4.20; H37 -0.39 0.49 5.23; H38 1.03 0.09 4.20; H39 0.14 1.61 3.92; Al(s) 0.95 1.76 -0.29; Al(s) -1.21 -0.25 -0.63; Al(s) 1.48 -1.16 -0.29; Al(s) 3.61 -3.87 -0.05; Al(s) 4.59 -0.96 -0.70; Al(s) -0.84 -3.35 -0.08; H(l) 8.03 -4.51 1.54; H(l) -2.22 3.65 2.05; C(l) 0.55 -5.90 1.93"}}, "doubts": ["Some of these results are doubtful; see the notes after them."], "notes_on_the_results": {"doubts": ["Cu(dmap)2*, with the layer, moves an atom of the slab by about 0.87 Å, so it doesn't simply lie on the face as that was cut.", "Cu(dmap)2* has a pose 0.26 eV lower in rev-vdW-DF2 that counts as broken, though its Cu–O distance is only 2.52 Å, so its energy depends on where a bond is taken to end.", "In rev-vdW-DF2 1 of 5 starts of Cu(dmap)2* didn't stay as they were. The lowest of those became Cu(dmap)* + dmap*, 0.26 eV below the given state, which may be short-lived.", "Cu(dmap)2* on the clean face is 0.27 eV higher in rev-vdW-DF2 in the lowest pose found with no bond past the usual limit.", "The top, with the layer, moves an atom of the slab by about 0.96 Å, so it doesn't simply lie on the face as that was cut."]}, "run_times": ["a search for a fragment's layers with the learned potential PET-MAD (210 atoms): 7,570 s on 16 vCPUs (AMD EPYC).", "anneals by molecular dynamics, and relaxations with a learned potential, and not DFT (138 atoms): 51 s on one shared H100.", "relaxations with a learned potential, and not DFT (138 atoms): 1 s on one shared H100.", "rev-vdW-DF2 relaxation of a slab in our DFT code, 5 runs (138 atoms): 138 to 370 s each on 16 vCPUs (AMD EPYC, Intel Xeon).", "rev-vdW-DF2 single point on a slab in our DFT code, with a search for lower electronic states, 3 runs (138 atoms): 48 to 289 s each on 16 vCPUs (AMD EPYC).", "a search for a fragment's poses with the learned potential PET-MAD (149 atoms): 1,717 s on 16 vCPUs (AMD EPYC).", "a search for a step's saddles with the learned potential PET-MAD, 3 runs (149 to 177 atoms): 1,696 to 5,204 s each on 16 vCPUs (Intel Xeon).", "a search for a fragment's poses among spectators with the learned potential PET-MAD (177 atoms): 2,204 s on 16 vCPUs (AMD EPYC).", "rev-vdW-DF2 search for a saddle and its ends in our DFT code, with the learned potential PET-MAD choosing the steps (177 atoms): 3,031 s on 16 vCPUs (AMD EPYC).", "r²SCAN+rVV10 single point on a slab in our DFT code, with a search for lower electronic states, 2 runs (138 to 177 atoms): 249 to 809 s each on 16 vCPUs (AMD EPYC, Intel Xeon).", "optB88-vdW single point on a slab in our DFT code, with a search for lower electronic states, 2 runs (138 to 177 atoms): 76 to 92 s each on 16 vCPUs (AMD EPYC).", "RPBE single point on a slab in our DFT code, with a search for lower electronic states, 2 runs (138 to 177 atoms): 81 to 94 s each on 16 vCPUs (AMD EPYC).", "rev-vdW-DF2 single point on a slab in our DFT code, with a search for lower electronic states (177 atoms): 797 s on 32 vCPUs (Intel Xeon).", "rev-vdW-DF2 force constants of an adsorbate by finite differences in our DFT code, 7 runs (177 atoms): 1,379 to 2,916 s each on 16 vCPUs (AMD EPYC, Intel Xeon)."]}